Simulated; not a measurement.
{"formula": "Rb2RuCl6", "space_group": "Fm-3m", "property": "orbital make-up of the electronic states", "method": {"name": "r²SCAN+rVV10, with Löwdin's projections of the states", "program": "our DFT code", "known_error": "In our tests on 61 crystals, our DFT code and VASP agreed within 0.05 eV on a centre and 1 point on a share nine times in ten, but another choice of orbitals often changes a share by 10 to 60% of itself, and typically moves a centre by 0.1 eV, or by 0.3 for an early metal's d and 0.7 for a metal's p."}, "notes": ["Our DFT code projects the states on free atoms' orbitals, made orthogonal by Löwdin's method, and our own script averages over energy, so counts and shares are approximate.", "The remaining notes are on the crystal's structure and ground state.", "Without a U, the gap in r²SCAN+rVV10 of a compound with moments on an open d shell can be several times too narrow.", "r²SCAN+rVV10 can choose the wrong magnetic order, or give one to a crystal that really has none."], "caution": "The crystal's structure or ground state is in some doubt; see the notes after the results.", "values": {"filled_shells": null, "shares_of_the_band_edges_percent": null}, "structure": {"cell": {"a": 9.806}, "sites": [["Rb", "8c", 0.25, 0.25, 0.25], ["Ru", "4a", 0, 0, 0], ["Cl", "24e", 0.2383, 0, 0]], "relaxed_in": "r²SCAN+rVV10", "starting_structure": "a calculated one, made by putting other elements into a structure from the Materials Project or the Crystallography Open Database and relaxing it with the learned potential PET-OMat"}, "ground_state": {"method": "r²SCAN+rVV10", "program": "our DFT code", "energy_above_hull_meV_per_atom": 0, "magnetic_order": "ferromagnetic", "kind_of_order_is_decided_in_this_method": false}, "notes_on_the_results": {"notes": ["A run for this analysis departs from the ground state's: the bands overlap by at least 0.19 eV where they had a gap of 0.31, though this report still divides filled states from empty ones at the valence-band top. So one of the two isn't converged, or they are in different states. For that reason its figures, which follow, don't count as the crystal's values. Filled states per atom, of the shells that this analysis covers, with their centre, and in brackets their mean energies around the 10% and the 90% mark: Rb 4p, 6.0 electrons at −9.86 eV (−9.92 to −9.81); Ru 4d, 6.6 electrons at −3.45 eV (−5.21 to −0.28); Cl 3p, 5.5 electrons at −2.98 eV (−4.97 to −1.63). Energies are from the valence-band top, and states are counted down to −12 eV, or −17 for Rb 4p and Cl 3p. A shell may have gaps between its marks, and a little weight in a distant band can pull either one far out.", "A run for this analysis departs from the ground state's: the bands overlap by at least 0.19 eV where they had a gap of 0.31, though this report still divides filled states from empty ones at the valence-band top. So one of the two isn't converged, or they are in different states. For that reason its figures, which follow, don't count as the crystal's values. States within 0.3 eV of the valence-band top: 70% Ru 4d, 27% Cl 3p and 3% in other orbitals. The highest filled state itself is 68% Ru 4d, 29% Cl 3p and 3% in other orbitals. States within 0.3 eV of the conduction-band bottom: 67% Ru 4d and 32% Cl 3p. The lowest empty state itself is 71% Ru 4d and 27% Cl 3p. The analysis covers only Ru 4d and Cl 3p, so any other shell, such as the s of Rb and Ru, counts among the other orbitals, however large its part. The other spin's edge lies 0.55 eV below the top and 1.21 eV above the bottom. The top and the bottom have the same spin.", "The remaining notes are on the crystal's structure and ground state.", "The magnetic order is undecided, since the lowest states are too close to rank with confidence.", "A distortion to a lower symmetry strains the crystal by up to 0.4%, which is averaged out in the structure that is given.", "The ground state leaves out spin–orbit coupling, which is strong on Ru, and can change or remove the moments, and with them the order and any gap."]}, "run_times": {"this_property": ["Our DFT code, r²SCAN+rVV10 single point with density of states, 2 runs (9 atoms, 10×10×10 k-mesh for the density of states, spin-polarised): 25 s (5×5×5 k-mesh) and 68 s (8×8×8 k-mesh) on 16 vCPUs."]}}